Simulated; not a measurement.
{"defect": "interstitial H", "place": "5.1 Å into the GaN from interface 2, the N face, (000-1), of GaN against Al₀.₅Ga₀.₅N", "stack": "Al₀.₅Ga₀.₅N on GaN(0001)", "series": ["interstitial H in a stack of Al₀.₅Ga₀.₅N on GaN(0001), by its depth at interface 2, the N face, (000-1), of GaN against Al₀.₅Ga₀.₅N"], "model": "The clean cell has 320 atoms and is 12.7 × 11.0 Å in the plane. It repeats 13 Å of GaN and 13 Å of Al₀.₅Ga₀.₅N, with no vacuum. The cell is a coherent (0001) superlattice of 13 Å of GaN and 13 Å of Al₀.₅Ga₀.₅N, with GaN's r²SCAN lattice constant in the plane (a = 3.184 Å). The Al₀.₅Ga₀.₅N is stretched by 1.3%. An alloy is ordered, so that each site's four neighbours have their sublattice's mean composition, and its band edges differ somewhat from a random one's. The stack has no carriers to screen its interfaces' polarisation charges, so each layer has a field, and there is no electron gas. It was built from the ideal lattices, and r²SCAN relaxed its atoms and its period.", "method": "Plane-wave PAW DFT in our DFT code, with waves that fade out about a cutoff of 510 eV and end at 561, the one k-point (¼, ¼, ¼) and 0.01 eV of Gaussian smearing. The meta-GGA r²SCAN and the screened hybrid HSE06 each relaxed all the atoms, at a fixed lattice. The learned potential PET-MAD, which knows no charge, relaxed 70 starts near this site and proposed 32 forms. Rough neutral single points, and then the relaxed states' orbitals, suggested which charges could be stable with the Fermi level between about -0.2 and 3.5 eV on HSE06's scale below. No charge past ±4 was tried, nor past ±2 in a cell that differs from the clean one only by an O atom or an added H. r²SCAN relaxed the likeliest forms, and some that were built by rule, with the charge +1, 0 or −1. In each charge that it held, it also relaxed any new form among the lowest two that another learned potential found from those forms and 32 or more distortions. That search had two rounds, whose starts and forms are counted together, repeats included. The second had more and other distortions, and handed up to twice as many forms to r²SCAN. HSE06 relaxed the lowest of them and further starts, with the charge +1, 0 or −1. Each charge's lowest state was then solved again, in every functional, with a free spin and a search for lower electronic states. A charge counts only if it stays at the defect. Its periodic images are removed by this study's own solution of Komsa and Pasquarello's model, with a Gaussian charge and a fitted dipole between layers of calculated permittivity, lined up at the far atoms. As a check, HSE06 relaxed each state again in a cell of twice the area, without that search. A layer's band edges are calculated apart, in the same functional on a k-mesh, and lined up by the potential at its inner atoms. They are the bulk material's, and lack a thin layer's confinement, though a monolayer's are those of the lone sheet. A crystal's have r²SCAN's shift from spin–orbit coupling, which nothing else has, and a glass's lie in the tails of its bands. No energy has vibrations or temperature.", "known_errors": "Against 10 measured levels of dangling bonds at Si and SiC under SiO₂, HSE06 was 0.58 eV off on average (28% of the gap). That failed our check, as it did no better between like cases than predicting no change. On Si its +1/0 levels were on average 0.31 eV too low (28%), and its 0/−1 levels 0.13 eV too high (12%). On SiC those of a C adatom over a second-layer C, which may not be the measured centre, were 2.01 eV too high (62%). Against 46 measured levels of main-group defects in bulk crystals, placed in the middle of such stacks' channels, HSE06 gave a value for 43, and was 0.13 eV off on average (7% of the gap). That missed our marks, but beat predicting no change between like cases. Against 24 measured levels of transition metals placed likewise, HSE06 was 0.18 eV off on average (13% of the gap). That passed our check. Against 7 measured valence offsets of heterojunctions, HSE06 was 0.12 eV off on average (23% of their size). That missed our marks, but beat predicting no change between like cases. HSE06's isotropic hyperfine couplings were a median of 22% from 9 measured ones. That missed our marks, but beat predicting no change between like cases. A 4×4 k-mesh moved r²SCAN's formation energies of seven defects by up to 0.03 eV (about 1%) in a stack on Si that is 12 Å wide, and a Si vacancy's by 0.18 eV (about 5%) in one of 11 Å. The search for forms had one round unless the method says two, and it can miss a lower one, above all in a glass. After one round, a harder search put some charge over 0.1 eV lower in r²SCAN in 18 of 70 random defects, by 0.55 eV on average (19% of those formation energies) and up to 1.3. After two, a third round did so in 8 of 50 others, by 0.47 eV on average (23% of those formation energies) and up to 1.0. A state with fewer than two unpaired electrons had our DFT code's light search for lower electronic states, and its standard one lowered none of 180 such states. In 139 defects, VASP's r²SCAN levels on the same structures differed by 0.02 eV on average (0.8% of the first layer's HSE06 gap).", "notes": ["In charge +1 it lies 2.8 Å into the GaN from interface 2, the N face, (000-1), of GaN against Al₀.₅Ga₀.₅N.", "At a level outside the gap of GaN, one of the two charges would in time give its carrier to those bands. It stays at the defect here, since this thin cell's gap is wider or its own atoms hold it."], "conventions": "Edges, levels and orbitals count from each functional's own valence edge of GaN, where that layer comes nearest to the defect. A formation energy has the Fermi level there, and exchanges atoms with H₂ molecules. Atoms keep their numbers in the clean stack. The near atoms' places count from the defect's centre, with z across the layers. Each is at its periodic image nearest that, so a bond may cross the cell's edge. An IAO charge is an atom's charge in our DFT code's intrinsic atomic orbitals. A distortion includes any shift of whole layers against each other, which so small a cell can exaggerate.", "band_edges_eV": {"HSE06": {"GaN": {"valence": 0.0, "conduction": 3.21}, "Al₀.₅Ga₀.₅N": {"valence": -0.24, "conduction": 3.9}}, "HISS": {"GaN": {"valence": 0.0, "conduction": 4.06}, "Al₀.₅Ga₀.₅N": {"valence": -0.28, "conduction": 4.78}}, "TASK": {"GaN": {"valence": 0.0, "conduction": 3.11}, "Al₀.₅Ga₀.₅N": {"valence": -0.25, "conduction": 3.92}}, "r²SCAN": {"GaN": {"valence": 0.0, "conduction": 2.36}, "Al₀.₅Ga₀.₅N": {"valence": -0.24, "conduction": 3.11}}, "G₀W₀ from HSE06, in the bulk crystal, on HSE06's scale, with no like correction to the defect's levels": {"known_error": "G₀W₀'s edges aren't shown to be better than the hybrids'. It has no vertex terms or vibrations, its gap of Si is 1.41 eV, or 26% over the 1.12 measured at room temperature, and a start from r²SCAN made seven crystals' gaps 6 to 15% narrower.", "GaN": {"valence": -0.8, "conduction": 3.11}, "Al₀.₅Ga₀.₅N": {"valence": -1.11, "conduction": 3.88}}}, "lowest held charges as the Fermi level rises through the gap of GaN": {"HSE06": ["+1", "−1"], "HISS": ["+1", "−1"], "TASK": ["+1", "−1"], "r²SCAN": ["+1", "−1"]}, "charge_transition_levels": [{"charges": "+1/0", "eV": {"HSE06": 3.84, "HISS": 4.4, "TASK": 3.47, "r²SCAN": 3.12}, "against GaN": {"over the conduction edge": ["HSE06", "HISS", "TASK", "r²SCAN"]}, "in_HSE06": {"both_charges_can_be_the_lowest": false, "mass_weighted_distortion_angstrom_root_u": 7.4, "note": "The two charges differ in their bonds, so the distortion and any relaxation energy include that rebonding, which may have a barrier.", "from the edges of GaN, eV": {"over_valence": 3.84, "under_conduction": -0.63}, "from the edges of Al₀.₅Ga₀.₅N, eV": {"over_valence": 4.08, "under_conduction": 0.07}, "at the fixed atoms of charge 0": {"vertical_level_eV": 0.02, "relaxation_energy_eV": 3.82}, "eV in a cell of twice the area": 3.81}}, {"charges": "+1/−1", "eV": {"HSE06": 2.93, "HISS": 3.4, "TASK": 2.47, "r²SCAN": 2.3}, "against GaN": {"in the gap": ["HSE06", "HISS", "TASK", "r²SCAN"]}, "in_HSE06": {"both_charges_can_be_the_lowest": true, "mass_weighted_distortion_angstrom_root_u": 7.6, "note": "The two charges differ in their bonds, so the distortion and any relaxation energy include that rebonding, which may have a barrier.", "from the edges of GaN, eV": {"over_valence": 2.93, "under_conduction": 0.28}, "from the edges of Al₀.₅Ga₀.₅N, eV": {"over_valence": 3.17, "under_conduction": 0.98}, "eV in a cell of twice the area": 2.91}}, {"charges": "0/−1", "eV": {"HSE06": 2.02, "HISS": 2.41, "TASK": 1.47, "r²SCAN": 1.49}, "against GaN": {"in the gap": ["HSE06", "HISS", "TASK", "r²SCAN"]}, "in_HSE06": {"both_charges_can_be_the_lowest": false, "mass_weighted_distortion_angstrom_root_u": 2.2, "from the edges of GaN, eV": {"over_valence": 2.02, "under_conduction": 1.2}, "from the edges of Al₀.₅Ga₀.₅N, eV": {"over_valence": 2.26, "under_conduction": 1.89}, "at the fixed atoms of charge 0": {"vertical_level_eV": 3.08, "relaxation_energy_eV": 1.06}, "at the fixed atoms of charge −1": {"vertical_level_eV": 1.13, "relaxation_energy_eV": 0.89}, "eV in a cell of twice the area": 2.01}}], "U = E(q+1) + E(q−1) − 2E(q), in eV, by q": {"0": {"HSE06": -1.82, "HISS": -1.99, "TASK": -2.0, "r²SCAN": -1.63}}, "charge_states": [{"charge": "+1", "formation_energy_eV": {"HSE06": -0.82, "HISS": -1.26, "r²SCAN": -0.19}, "in_HSE06": {"net_spin_moment_mu_B": 0, "atoms": [{"atom": "H321", "bonds_angstrom": {"N41": 1.005}, "iao_charge": 0.24}, {"atom": "Ga25", "bonds_angstrom": {"N14": 1.885, "N5": 1.885, "N1": 1.886, "N297": 2.281}, "bond_angles_degrees": [90.7, 90.7, 93.5, 119.7, 119.7, 120.3], "iao_charge": 0.84, "iao_charge_in_the_clean_stack": 0.85}, {"atom": "N41", "bonds_angstrom": {"H321": 1.005, "Ga53": 1.954, "Ga49": 1.954, "Ga62": 1.954}, "bond_angles_degrees": [101.8, 104.2, 104.4, 114.7, 114.8, 114.8], "iao_charge": -0.79, "iao_charge_in_the_clean_stack": -0.85}], "new_bonds_angstrom": {"Ga25–N297": 2.28, "N41–H321": 1.01}, "broken_bonds_angstrom": {"Ga25–N41": 2.97}, "largest_move_of_a_host_atom_angstrom": {"within 5 Å": 0.76, "beyond": 0.04}, "included_correction_for_periodic_images_eV": 0.08, "near_atoms_angstrom": {"Ga59": [0.0, 1.84, -0.89], "Ga53": [-1.64, -0.89, -0.83], "Ga62": [1.65, -0.89, -0.82], "N75": [0.0, 1.84, 1.06], "N69": [-1.6, -0.91, 1.1], "N78": [1.6, -0.91, 1.1], "N41": [0.01, -1.84, -1.28], "N39": [1.6, 0.91, -1.53], "N48": [-1.59, 0.91, -1.54], "Ga89": [0.0, -1.84, 1.72], "Ga96": [-1.59, 0.93, 1.72], "Ga87": [1.6, 0.93, 1.72], "H321": [0.03, -1.82, -2.29], "Ga52": [-3.19, 1.84, -0.89], "Ga51": [3.19, 1.84, -0.89], "N68": [-3.18, 1.84, 1.06], "Ga49": [0.0, -3.74, -0.83], "N14": [1.62, -0.9, -4.17], "N5": [-1.64, -0.9, -4.22], "Ga25": [-0.01, -1.84, -4.26], "N1": [0.0, -3.73, -4.22], "N297": [-0.03, -1.86, -6.54]}}, "change of HSE06's formation energy in a cell of twice the area, eV": 0.02, "higher_forms_without_the_electronic_search": {"r²SCAN": [{"eV_higher": 0.26, "net_spin_moment_mu_B": 0, "new_bonds_angstrom": {"N41–H321": 1.03}}, {"eV_higher": 0.31, "net_spin_moment_mu_B": 0, "new_bonds_angstrom": {"N41–H321": 1.02, "Ga62–H321": 1.87}, "broken_bonds_angstrom": {"N41–Ga62": 2.6}}, {"eV_higher": 0.35, "net_spin_moment_mu_B": 0, "new_bonds_angstrom": {"N14–H321": 1.02}}]}}, {"charge": "0", "formation_energy_eV": {"HSE06": 3.02, "HISS": 3.13, "r²SCAN": 2.93}, "in_HSE06": {"net_spin_moment_mu_B": 1, "atoms": [{"atom": "H321", "bonds_angstrom": {}, "iao_charge": 0.05}], "largest_move_of_a_host_atom_angstrom": {"within 5 Å": 0.03, "beyond": 0.01}, "hirshfeld_spins": {"H321": 0.36, "N69": 0.07, "N75": 0.06, "N78": 0.06}, "hyperfine_couplings_MHz": [{"atom": "H321", "isotope": "H-1", "isotropic": 1198.4, "principal_values": [1197.7, 1197.7, 1199.8]}, {"atom": "Ga53", "isotope": "Ga-69", "isotropic": -79.1, "principal_values": [-83.0, -82.8, -71.6]}, {"atom": "Ga59", "isotope": "Ga-69", "isotropic": -77.6, "principal_values": [-81.4, -81.2, -70.3]}, {"atom": "N69", "isotope": "N-14", "isotropic": 17.0, "principal_values": [13.6, 13.6, 23.7]}], "localised_orbitals": [{"eV": 0.22, "spin": "up", "filling": 1.0, "share_on_the_near_atoms": 0.75, "largest_shares": {"H321": 0.33, "N69": 0.08, "N75": 0.08, "N78": 0.08}}, {"eV": 2.93, "spin": "down", "filling": 0.0, "share_on_the_near_atoms": 0.8, "largest_shares": {"H321": 0.44}}], "included_correction_for_periodic_images_eV": 0.0, "near_atoms_angstrom": {"H321": [0.0, 0.0, 0.0], "Ga53": [-1.58, -0.91, -0.91], "Ga59": [0.0, 1.83, -0.91], "Ga62": [1.59, -0.92, -0.91], "N69": [-1.61, -0.93, 1.07], "N78": [1.61, -0.93, 1.07], "N75": [0.0, 1.86, 1.07], "N39": [1.61, 0.93, -1.55], "N48": [-1.61, 0.93, -1.56], "N41": [0.0, -1.86, -1.56], "Ga89": [0.0, -1.84, 1.7], "Ga96": [-1.6, 0.92, 1.7], "Ga87": [1.6, 0.92, 1.7], "Ga52": [-3.19, 1.84, -0.91], "Ga49": [0.0, -3.68, -0.91], "Ga51": [3.19, 1.84, -0.91], "N68": [-3.18, 1.84, 1.05]}}, "change of HSE06's formation energy in a cell of twice the area, eV": 0.0}, {"charge": "−1", "formation_energy_eV": {"HSE06": 5.03, "HISS": 5.54, "r²SCAN": 4.41}, "in_HSE06": {"net_spin_moment_mu_B": 0, "atoms": [{"atom": "H321", "bonds_angstrom": {"Ga53": 1.831, "Ga59": 1.836, "Ga62": 1.838}, "bond_angles_degrees": [108.0, 108.1, 108.1], "iao_charge": -0.25}], "new_bonds_angstrom": {"Ga53–H321": 1.83, "Ga59–H321": 1.84, "Ga62–H321": 1.84}, "largest_move_of_a_host_atom_angstrom": {"within 5 Å": 0.13, "beyond": 0.03}, "localised_orbitals": [{"eV": 1.43, "spin": "both", "filling": 1.0, "share_on_the_near_atoms": 0.81, "largest_shares": {"H321": 0.36, "N41": 0.07, "N48": 0.07, "N39": 0.07}}], "included_correction_for_periodic_images_eV": 0.1, "near_atoms_angstrom": {"H321": [0.0, 0.0, -0.22], "Ga53": [-1.48, -0.86, -0.87], "Ga59": [0.0, 1.71, -0.87], "Ga62": [1.49, -0.86, -0.87], "N78": [1.63, -0.94, 1.12], "N75": [0.0, 1.89, 1.12], "N69": [-1.63, -0.94, 1.12], "Ga96": [-1.58, 0.91, 1.69], "Ga89": [0.0, -1.82, 1.69], "Ga87": [1.58, 0.91, 1.69], "N39": [1.67, 0.96, -1.6], "N48": [-1.66, 0.96, -1.61], "N41": [0.0, -1.93, -1.61], "Ga52": [-3.2, 1.85, -0.91], "Ga51": [3.2, 1.85, -0.91], "Ga49": [0.0, -3.7, -0.91], "N68": [-3.18, 1.84, 1.06]}}, "change of HSE06's formation energy in a cell of twice the area, eV": 0.0, "higher_forms_without_the_electronic_search": {"r²SCAN": [{"eV_higher": 0.04, "net_spin_moment_mu_B": 0, "new_bonds_angstrom": {"Ga17–H321": 1.83, "Ga21–H321": 1.83, "Ga25–H321": 1.81}}, {"eV_higher": 0.09, "net_spin_moment_mu_B": 0, "new_bonds_angstrom": {"Ga18–H321": 1.84, "Ga25–H321": 1.82, "Ga29–H321": 1.82}}]}}], "agreement_of_the_functionals": {"formation_energies_of_one_sign": "3 of 3"}, "run_times": ["r²SCAN relaxation in our DFT code, 20 runs (320 to 321 atoms): 85 to 570 s each on 16 vCPUs (AMD EPYC, AMD EPYC 9755, Intel Xeon, Intel Xeon 6975P-C).", "search of the defect's forms with the learned potential PET-MAD, 2 runs (321 atoms): 418 to 480 s each on 16 vCPUs (AMD EPYC, Intel Xeon).", "r²SCAN single point with a search for lower states in our DFT code, 4 runs (320 to 321 atoms): 108 to 347 s each on 32 vCPUs (AMD EPYC, Intel Xeon).", "r²SCAN rough single points on the proposed forms in our DFT code, 8 runs (321 atoms): 161 to 671 s each on 16 vCPUs (AMD EPYC, Intel Xeon).", "r²SCAN relaxation in our DFT code, 7 runs (321 atoms): 145 to 434 s each on 32 vCPUs (AMD EPYC, AMD EPYC 9755, Intel Xeon).", "relaxations with a learned potential, and not DFT, 6 runs (321 atoms): 7 to 18 s each on one shared H100.", "HSE06 relaxation in our DFT code, 4 runs (320 to 321 atoms): 197 to 600 s each on 32 vCPUs (AMD EPYC).", "HSE06 single point with a search for lower states in our DFT code (320 atoms): 49 s on one H200.", "HSE06 single point with a search for lower states in our DFT code, 6 runs (321 atoms): 51 to 60 s each on one H100.", "HISS single point with a search for lower states in our DFT code, 3 runs (321 atoms): 69 to 76 s each on one H100.", "HISS single point with a search for lower states in our DFT code (320 atoms): 75 s on one H200.", "TASK single point with a search for lower states in our DFT code, 3 runs (321 atoms): 14 to 18 s each on one H100.", "TASK single point with a search for lower states in our DFT code (320 atoms): 121 s on 32 vCPUs (AMD EPYC).", "r²SCAN relaxation in our DFT code (320 atoms): 12 s on one H100.", "HSE06 relaxation in our DFT code (640 atoms): 41 s on one H200.", "HSE06 relaxation in our DFT code, 3 runs (641 atoms): 46 to 75 s each on one H100."]}